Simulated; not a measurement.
{"formula": "PdAg2Zn", "space_group": "P4/mmm", "property": "optical response and colour of a metal", "method": {"name": "r²SCAN", "program": "dft", "known_error": "In our tests on 21 metals, its reflectance near 633 nm missed the measured one by 4 percentage points in the median, but by 19 to 28 in copper, TiN and AuAl₂, and in an earlier test by 38 in VN."}, "notes": ["The spectrum is that of independent particles, without local fields or spin–orbit coupling. The free electrons' damping isn't calculated, but taken as 0.1 eV. The transitions between bands are smeared by 0.1 eV, and their lifetimes, which would smooth peaks and dips, are left out.", "A reflectance is a flat surface's at normal incidence, and the colour is that of its mirror reflection in daylight. They and ε are means over polarisations. The film is free-standing and has that mean ε, and the sunlight is AM1.5G. The sphere is far smaller than the wavelength, and a value for a range is a mean over photon energy. The dip is the lowest clear local minimum from 390 to 750 nm, and its place is only rough.", "r²SCAN puts the filled d bands of Ag too high, so any transitions from them begin too low, in a true metal by some tenths of an eV.", "The lowest plasmon is taken as the first energy at which ε₁ rises through zero with an ε₂ under 2, or under 5 if that zero is sharp."], "values": {"unscreened_plasma_energy_of_free_electrons_eV": 6.18, "least_unscreened_plasma_energy_over_polarisations_eV": 4.78, "polarisation_of_plasmon_and_onset": "across c", "lowest_plasmon_eV": null, "interband_onset_eV": null, "reflectance_percent": {"450 nm": 54, "550 nm": 64, "633 nm": 68, "650 nm": 68}, "permittivity_at_633_nm": {"ε1": -11, "ε2": 16}, "dip_in_reflectance": {"wavelength_nm": 400, "reflectance_percent": 52}, "interband_ε2": {"0.5 eV": 32, "0.75 eV": 34, "1 eV": 36, "1.25 eV": 28, "1.5 eV": 21, "2 eV": 15, "3 eV": 9.6, "5 eV": 4.6}, "plasmonic_quality_−ε1/ε2_at_633_nm": 0.72, "colour_CIELAB": {"L*": 84, "a*": 1, "b*": 9, "C*": 9}, "sunlight_absorbed_by_an_opaque_piece_percent": 31, "daylight_through_a_10_nm_film_percent": 32, "width_of_hyperbolic_range_eV": 0.0, "absorption_of_a_small_sphere_in_water_um2_per_um3": {"400 to 700 nm": 22, "700 to 1350 nm": 3.9}, "mean_interband_ε2_from_800_to_2500_nm": 31}, "structure": {"cell": {"a": 3.906, "c": 4.101}, "sites": [["Pd", "1a", 0, 0, 0], ["Ag", "2e", 0, 0.5, 0.5], ["Zn", "1c", 0.5, 0.5, 0]], "relaxed_in": "r²SCAN", "starting_structure": "a calculated one from the Alexandria database"}, "ground_state": {"method": "r²SCAN", "program": "dft", "energy_above_hull_meV_per_atom": 95, "magnetic_order": "none"}, "notes_on_the_results": {"notes": ["The free electrons' plasma energy is 6.18 eV (6.8 across c and 4.8 along c). The plasmon is given for light polarised across c, where the crystal conducts best. That polarisation's ε₁ first rises through zero at 7.84 eV, but with an ε₂ of 2.3 that is too damped to count as a plasmon. With such a loss a zero counts only if its width is under a fifth of its energy, and this one's width is more than that energy. That polarisation has no plasmon up to 24 eV.", "Up to 8 eV, the mean ε₂ of the transitions between bands has a local peak of 39 at 0.9 eV. For light polarised across c, the ε₂ of the transitions between bands is already over 1 at 0.3 eV, the lowest energy that is looked at, so no onset is given.", "At 633 nm, depending on the polarisation, it reflects 68% across c and 66% along c, a contrast of 2 points.", "The absorption of a small sphere of it in water has no strong, clear peak between 0.5 and 5 eV, but rises to 86 μm² per μm³ by 5 eV. The sphere's plasmon needs ε₁ near −3.5 and a small ε₂.", "From 6.33 eV to 7.83 eV, ε₁ is negative for one polarisation and positive for another, and that is the widest of several such stretches. But to count as hyperbolic it has to be larger in size than ε₂ in both, and no such range is 0.05 eV wide. Within that stretch it comes nearest at 6.92 eV, where ε is −0.50 + 3.0i across c and 0.38 + 3.3i along c."]}, "run_times": {"this_property": ["r²SCAN single point with independent-particle optics (4 atoms, 896 k-points, 448-point k-mesh for the optics, 61 bands, k·p interpolation between the k-points): 21 s on 4 vCPUs (AMD EPYC)."]}}